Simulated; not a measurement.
{"formula": "KCu3F9", "space_group": "Amm2", "property": "Bader charges", "method": {"name": "r²SCAN, with Bader's analysis of the density", "program": "our DFT code", "known_error": "In our tests on over 100 crystals, our DFT code's and VASP's mean charges of an element differed by 0.01 e in the median, and by about 0.3 e at most, in perchlorates, where our DFT code's match a calculation with all the electrons."}, "notes": ["A Bader charge is not an oxidation state: in a salt it's usually smaller, and in an alloy it also counts how the atoms share the space.", "Our own script averages the atoms' charges, and gives any maximum of the density on a bond between two like atoms of a non-metal or metalloid to those atoms.", "Electrons between the atoms, as in an electride, count as an atom's unless the density has a maximum there.", "The remaining notes are on the crystal's structure and ground state.", "A non-collinear magnetic order, of which none was calculated, may be lower.", "Without a U, r²SCAN can turn an insulating oxide or halide with moments into a metal.", "r²SCAN can give a metal moments that are too large, or that the real one lacks, and can choose the wrong order."], "values": {"mean_charges_e": {"K": 0.94, "Cu": 1.7, "F": -0.67}, "mean_basin_volumes_Å3": {"K": 22.5, "Cu": 7.3, "F": 14.2}}, "structure": {"cell": {"a": 3.851, "b": 12.457, "c": 7.205}, "sites": [["K", "2a", 0, 0, 0], ["Cu", "2b", 0.5, 0, 0.44], ["Cu", "4e", 0.5, 0.2497, 0.6892], ["F", "2a", 0, 0, 0.4302], ["F", "4d", 0, 0.2472, 0.1886], ["F", "4e", 0.5, 0.0993, 0.2365], ["F", "4e", 0.5, 0.1023, 0.6312], ["F", "4e", 0.5, 0.2032, 0.9384]], "relaxed_in": "r²SCAN", "starting_structure": "a calculated one from the Alexandria database"}, "ground_state": {"method": "r²SCAN", "program": "our DFT code", "energy_above_hull_meV_per_atom": 1, "magnetic_order": "antiferromagnetic"}, "notes_on_the_results": {"notes": ["The remaining notes are on the crystal's structure and ground state.", "The crystal's relaxation began in space group P6/mmm with 13 atoms in the primitive cell, and didn't keep that symmetry."]}, "run_times": {"this_property": ["Our DFT code, r²SCAN single point with Bader charges (26 atoms, 336 k-points, spin-polarised): 5.2 min on 16 vCPUs (Intel Xeon)."]}}